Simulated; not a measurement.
{"formula": "Ti5Mn", "space_group": "P4/mmm", "property": "magnetic ground state among collinear orders", "method": {"name": "r²SCAN", "program": "dft", "known_error": "On metals with no moment on V to Ni or in an f shell in our tests, it told rightly whether a magnet has a net moment or is an antiferromagnet in 4 of 7, gave moments to 7 of 18 that have no magnetic order, and made weak magnets' moments several times too large. Its competing phases and elements may have used any of our builds. Put on one zero, their energies agreed within 0.13 meV per atom in nine of ten, but about one magnetic run in fifty ended in another state."}, "notes": ["The moments are spins alone, and a site's is that within a sphere whose radius is about 0.4 of its atom's shortest bond.", "A label such as Ti3 counts that element's sites, in the structure's order.", "r²SCAN can give a metal moments that are too large, or that the real one lacks, and can choose the wrong order."], "caution": "Some of these results are doubtful; see the notes after them.", "values": {"magnetic_order": "antiferromagnetic", "kind_of_order_is_decided_in_this_method": true, "net_moment_μB_per_formula_unit": 0.0, "site_moments_μB": {"Ti3": [0.79, -0.79], "Mn": [0.05, -0.05]}, "list_of_orders": [{"order": "the ground state's order (spins opposed in all of the Ti3–Ti3 pairs at 2.99 Å, all at 3.89 Å and none at 6.82 Å)", "energy_meV_per_magnetic_atom": -21}, {"order": "spins opposed in all of the Ti3–Ti3 pairs at 2.99 Å, none at 3.89 Å and none at 6.82 Å", "energy_meV_per_magnetic_atom": -11.3}, {"order": "spins opposed in all of the Ti3–Ti3 pairs at 2.99 Å, none at 3.89 Å and all at 6.82 Å", "energy_meV_per_magnetic_atom": -10.6}, {"order": "spins opposed in half of the Ti3–Ti3 pairs at 2.99 Å, all at 3.89 Å and none at 6.82 Å", "energy_meV_per_magnetic_atom": -10.2}, {"order": "parallel spins (0.2 μB on Ti)", "energy_meV_per_magnetic_atom": 0}]}, "structure": {"cell": {"a": 3.001, "c": 10.712}, "sites": [["Ti", "1a", 0, 0, 0], ["Ti", "2g", 0, 0, 0.3678], ["Ti", "2h", 0.5, 0.5, 0.1805], ["Mn", "1d", 0.5, 0.5, 0.5]], "relaxed_in": "r²SCAN", "starting_structure": "a calculated one from the Alexandria database"}, "ground_state": {"method": "r²SCAN", "program": "dft", "energy_above_hull_meV_per_atom": 62}, "notes_on_the_results": {"notes": ["By their coarse meshes of k-points, the list's energies can be several meV off.", "Spins are opposed in all of the Ti3–Ti3 pairs at 3.00 Å and in all at 3.87 Å.", "This is the lowest state found from 19 collinear starts. The list's distances and energies, per magnetic atom, are from rougher runs with fewer k-points, on the structure relaxed from parallel spins. With the two compared states relaxed and with the full k-points, this state lies 25 meV per magnetic atom below the state without moments. The list leaves out further states, from −0.9 up. The atoms that count as magnetic here are 2/5 of the Ti."]}}